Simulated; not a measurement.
{"reaction": "[CrO₃Cl₂]²⁻ + H₂O + 3 H⁺ + 3 e⁻ ⇌ [CrCl₂(OH)₃(H₂O)]²⁻", "what": "Reduction of Cr(VI) with 2 × chloride, at a net charge of −2, to Cr(III), with a proton for each electron", "ligand": {"name": "chloride", "as_a_neutral_molecule": "HCl", "SMILES_without_its_movable_protons,_and_with_its_donors_numbered": "[Cl-:1]"}, "about": "An equilibrium in water at 25 °C and infinite dilution, of the sort that decides what wet etches, cleans and polishes dissolve and keep in solution. A complex here has one central atom, and is given in its lowest form found, with whatever number of bound waters that has. Ions and ligands are crossed to fill series, so many of these species would really precipitate, polymerise or react further, or form too slowly to be seen, and none of that is considered.", "series": ["Reduction of M(VI) with 2 × chloride, at a net charge of −2, to M(III), with a proton for each electron", "Reduction of Cr(VI) with 2 × L, at a net charge of −2, to Cr(III), with a proton for each electron", "Reduction of Cr(VI) with n × chloride, at a net charge of −2, to Cr(III), with a proton for each electron", "Reduction of Cr(VI) with 2 × chloride, at a net charge of q, to Cr(III), with a proton for each electron"], "method": {"solvent": "There are two models of the water, both inside a continuum. The fuller one gives each solute 12 explicit outer waters, beyond any that are bound to its centre. The other has no outer waters. The continuum has no hydrogen bonds, and hydrates small or highly charged ions too weakly, so without outer waters a reaction that neutralises charge is often too favourable by many powers of ten.", "structures": "The learned potential OrbMol-v2, with a cheap continuum and corrections from DFT, searched the number of bound waters, the donors, the protons' places, the shape and the conformation. The lowest forms were then relaxed in B3LYP-D4 by PySCF, in C-PCM water with SMD's radii, with def2-SVP on H to F, def2-TZVP on heavier atoms (less the main groups' f functions), and diffuse functions on N, chalcogens and halogens. They were ranked by their free energy in ωB97M-V, the main method, less 8 kJ/mol for each bound water, which is our estimate of its gain from outer waters. The lowest was given outer waters, as were any close second and any likely form with one or two more bound waters, which may last only among outer ones. The lowest of those was then taken, by that method and the potential's vibrations, or by DFT's own where those were in doubt. It's used in every method. The model with no outer waters uses the form from which that cluster was begun, which needn't be its own lowest. Except under its clusters, a species is described below as it is with no outer waters.", "outer_waters": "The learned potential searched about 250 arrangements of the outer waters on that form, and B3LYP-D4 relaxed the whole of the likeliest cluster in which the solute keeps its protons and ligands. Its vibrations are from one-sided differences of DFT's forces, less the potential's estimate of their anharmonic error. A solute X has the chemical potential of X(H₂O)₁₂, less that of (H₂O)₁₂ at a twelfth of the liquid's concentration. One minimum so stands for the liquid's many arrangements. Bound waters may come off as it relaxes, which leaves more than 12 outer ones, and those further ones are subtracted at water's own chemical potential. The solute's conformation isn't searched again among the waters, so it may keep an inner hydrogen bond that they would really open. A free ligand, or an ion with only water's ligands, usually has the mean of two or three independent searches. Any CCSD(T) value with outer waters is ωB97M-V's, plus what CCSD(T) changes in the reaction without them, in which each proton is for this counted as H₃O⁺ less H₂O. There is none if a species has another form among the waters.", "free_energies": "All methods share the terms for nuclear motion: a rigid rotor with B3LYP-D4's unscaled harmonic vibrations, from differences of its forces, with Grimme's free-rotor entropy for modes under about 100 cm⁻¹. Small imaginary wavenumbers, which waters' nearly free turns often give, count as real. The terms include the spin's multiplicity and the symmetry number, which for a complex and its clusters is that of its donors on the nearest ideal polyhedron, halved if it's chiral and its ligand isn't. A linear complex has the whole molecule's, if that is larger. Other forms, conformers and orbital degeneracy aren't counted. Solutes are at 1 mol/L, and water is the pure liquid.", "stand_ins": "So it searched again, with a closed-shell element standing in for the centre, for the forms and outer waters of [CrO₃Cl₂]²⁻, and for the forms and outer waters of [CrCl₂(OH)₃(H₂O)]²⁻. DFT relaxed both results with the real element, and the second was taken if it was clearly lower or a new form.", "energies": "Final energies are single points by PySCF, in the def2-TZVPD basis with density fitting, in SMD's continuum of water at 25 °C, with SMD18's radii for Br and I and at least 2 Å for each metal. Elements past Kr have def2's scalar-relativistic core potentials, and there is no other relativity, no spin–orbit coupling and no counterpoise correction. The second continuum is C-PCM, with 1.2 times the van der Waals radii (1.32 Å for H, and at least 2.4 Å for metals) and no surface tensions. The values in a vacuum are on the same structures. There most ions with two or more negative charges don't bind their last electrons, which only the basis holds in. Open shells are unrestricted. Several fillings of the centre's open shell were tried where its levels lie close.", "water": "With outer waters, a water molecule's chemical potential is the step from (H₂O)₁₂ to (H₂O)₁₃, by the means of about 16 searches of each. Without them, it's that of one molecule in the continuum, at 55.34 mol/L.", "electrons": "The electron is at the standard hydrogen electrode, with H₂ gas at 1 bar calculated in the same method.", "properties": "Charges, spins and Wiberg's bond orders are of ωB97M-V's orbitals in SMD, in intrinsic atomic orbitals that are built on the free atoms' Hartree–Fock orbitals. The frontier levels are that calculation's too, where the lowest empty one is often a diffuse state, and the dipole is about the centre of mass.", "tests": "Of 464 species that were searched again with twice the starts, 13 came out over 14 kJ/mol lower with outer waters, which is 2.5 powers of ten in a constant, and 13 as much higher. The largest fall was 25 kJ/mol. Of 925 searches of outer waters on ions that had several, 1 ended over 25 kJ/mol above their middle one, or the lower of two. Such a stray is left out, but wouldn't be noticed in a complex with a ligand, which nearly always has only one. In 189 reactions with no outer waters, ωB97M-V/def2-QZVPPD was 2.9 kJ/mol from the main method on average (4.2% of their free energies' mean size). In 189 reactions with no outer waters, ωB97M-V by Psi4 was 0.9 kJ/mol from the main method on average (1.3% of their free energies' mean size).", "runs": "The runs below include those on rival forms, whose warnings needn't apply to the forms that are used."}, "no_value_with_outer_waters": "No cluster of [CrO₃Cl₂]²⁻ lasted in DFT: in 5 attempts, a ligand came off the centre.", "results": [{"model": "with no outer waters", "equation": "[CrO₃Cl₂]²⁻ + H₂O + 3 H⁺ + 3 e⁻ ⇌ [CrCl₂(OH)₃(H₂O)]²⁻", "known_error": "Against 76 potentials that were measured, or follow from measured constants, ωB97M-V's values with no outer waters were 0.47 V off on average (83% of their mean size), with a mean error of +0.43. The other methods' average misses were: PBE0-D3(BJ) 0.36, r²SCAN-D4 0.27, LC-ωPBE-D3(BJ) 0.44, CCSD(T) 0.29 (on 12). Between like-charged cases that differ only in the ion or the ligand, the 104 changes were off by 29% of their measured mean size, and 99% of the 83 of 0.2 V or more had the right sign. Within one oxidation state, the 46 changes were off by 18% of their measured mean size, and 100% of the 35 of 0.2 V or more had the right sign. The check of ωB97M-V, whose marks were 0.3 V, 50% and 85%, was missed. For the 2 with this case's charges, the mean error was −0.19. For the 2 with this ion, the mean error was +0.24. For the 6 with this ligand, the mean error was +0.51, with a standard deviation of 0.38.", "standard potential against the hydrogen electrode, in V": {"ωB97M-V": 1.41, "PBE0-D3(BJ)": 1.23, "r²SCAN-D4": 0.71, "LC-ωPBE-D3(BJ)": 1.33}, "agreement": "The 4 methods agree in sign, and span 0.70, or 50% of ωB97M-V's value. They share the structures and the model of the water, whose errors aren't in that spread.", "in_another_continuum": {"ωB97M-V in C-PCM": 1.33}}], "change_per_unit_of_pH_V": -0.059, "free_energy's_parts_kJ_per_mol, with H₂ as the reductant": {"ωB97M-V energy in a vacuum": -465.4, "ωB97M-V SMD solvation": -41.9, "B3LYP-D4 nuclear motion, with spin and symmetry": 100.5, "total with no outer waters": -406.8}, "species": [{"species": "[CrO₃Cl₂]²⁻", "spin": "singlet", "coordination_number": 5, "shape": "trigonal bipyramidal", "opposite_each_other": ["Cl and Cl"], "bonds_to_the_centre": [{"donor": "Cl", "B3LYP-D4_lengths_Å": [2.496, 2.499], "ωB97M-V_bond_orders": [0.38, 0.37]}, {"donor": "O", "B3LYP-D4_lengths_Å": [1.609, 1.609, 1.609], "ωB97M-V_bond_orders": [1.57, 1.57, 1.57]}], "ωB97M-V_charges_e": {"Cr": 1.31, "Cl, on average": -0.69, "O, on average": -0.65}, "ωB97M-V_levels_eV": {"highest filled": -8.906, "lowest empty": -0.401}, "ωB97M-V_dipole_D": 0.03, "ωB97M-V_SMD_solvation_energy_kJ_per_mol": -785.0, "B3LYP-D4_zero_point_energy_kJ_per_mol": 28.9, "symmetry_number": 6, "searched": {"relaxations by the learned potential": 264, "constitutions ranked by DFT": 5, "forms that DFT began to relax": 12}, "B3LYP-D4_harmonic_wavenumbers_cm⁻¹": "61i 118 119 206 258 260 278 332 335 919 976 976", "B3LYP-D4_atoms_Å": "Cr 0.000 0.000 0.000; Cl -1.003 0.315 -2.267; Cl 0.999 -0.309 2.267; O -0.949 -1.276 0.241; O 1.451 -0.193 -0.667; O -0.503 1.468 0.423"}, {"species": "[CrCl₂(OH)₃(H₂O)]²⁻", "spin": "quartet", "spins_tried": ["quartet"], "ωB97M-V_⟨S²⟩": 3.774, "coordination_number": 6, "shape": "octahedral", "opposite_each_other": ["Cl and OH", "Cl and OH", "H₂O and OH"], "bonds_to_the_centre": [{"donor": "Cl", "B3LYP-D4_lengths_Å": [2.472, 2.513], "ωB97M-V_bond_orders": [0.36, 0.34]}, {"donor": "OH", "B3LYP-D4_lengths_Å": [1.925, 1.936, 1.937], "ωB97M-V_bond_orders": [0.57, 0.53, 0.53]}, {"donor": "H₂O", "B3LYP-D4_lengths_Å": [2.202], "ωB97M-V_bond_orders": [0.2]}], "ωB97M-V_charges_e": {"Cr": 1.39, "Cl, on average": -0.74, "OH, on average": -0.66, "H₂O": 0.08}, "ωB97M-V_spin_on_the_centre": 2.91, "most_positive_proton": {"on": "O", "ωB97M-V_charge_e": 0.415, "B3LYP-D4_bond_length_Å": 0.973}, "ωB97M-V_levels_eV": {"highest filled": -8.784, "lowest empty": 0.749}, "ωB97M-V_dipole_D": 6.93, "ωB97M-V_SMD_solvation_energy_kJ_per_mol": -857.7, "B3LYP-D4_zero_point_energy_kJ_per_mol": 169.9, "symmetry_number": 1, "searched": {"relaxations by the learned potential": 264, "constitutions ranked by DFT": 8, "forms that DFT began to relax": 15}, "other_forms": [{"form": "[CrCl₂(OH)₃]²⁻", "spin": "quartet", "shape": "square pyramidal", "donors": {"Cl": 2, "OH": 3}, "free_energy_above_it_with_no_outer_waters_kJ_per_mol": {"ωB97M-V": 14.7, "PBE0-D3(BJ)": 9.2, "r²SCAN-D4": 14.9, "LC-ωPBE-D3(BJ)": 10.3}}], "B3LYP-D4_harmonic_wavenumbers_cm⁻¹": "95 106 135 138 166 169 191 199 207 215 220 236 252 263 280 289 470 489 507 561 584 715 743 755 1592 3688 3770 3787 3790 3793", "B3LYP-D4_atoms_Å": "Cr 0.000 0.000 0.000; Cl 0.896 -2.283 0.544; Cl 2.206 0.892 -0.668; O -0.461 -0.427 -1.819; O -0.701 1.806 -0.024; O 0.713 0.375 2.049; O -1.701 -0.580 0.721; H 1.054 -0.499 2.316; H -1.369 -0.765 -1.836; H -1.632 -1.526 0.918; H -0.038 2.381 -0.432; H 1.507 0.933 1.972", "its_clusters_with_outer_waters": [{"hydrogen_bonds_given_to_the_outer_waters": 4, "hydrogen_bonds_taken_from_them": 10, "ωB97M-V_charge_on_them_e": -0.61, "B3LYP-D4_bonds_to_the_centre_Å": {"Cl": [2.478, 2.479], "OH": [1.946, 1.946, 1.952], "H₂O": [2.1]}, "ωB97M-V_chemical_potential_less_that_with_no_outer_waters_kJ_per_mol": -57.9}], "the_first_cluster's_B3LYP-D4_atoms_Å": "Cr 0.000 0.000 0.000; Cl 1.094 -2.223 -0.045; Cl 1.873 0.967 -1.305; O -0.987 -0.525 -1.593; O -0.843 1.753 0.065; O 1.055 0.413 1.768; O -1.430 -0.610 1.181; H 1.243 -0.380 2.330; H -1.622 0.174 -1.820; H -1.418 -1.577 1.265; H -0.308 2.446 -0.357; H 1.891 0.940 1.713; O 3.171 2.080 1.436; H 3.057 1.934 0.477; H 2.588 2.848 1.643; O -1.506 -3.624 1.142; H -2.059 -3.344 0.371; H -0.597 -3.464 0.817; O -3.225 1.766 -1.171; H -3.671 1.055 -0.666; H -2.339 1.826 -0.716; O 1.510 -1.944 3.086; H 1.539 -2.314 2.180; H 0.628 -2.230 3.426; O 0.206 -1.381 -3.796; H -0.228 -1.052 -2.952; H -0.372 -2.092 -4.107; O -2.773 -2.512 -1.090; H -3.442 -1.979 -0.617; H -2.069 -1.831 -1.292; O -3.963 -0.420 0.453; H -3.010 -0.441 0.778; H -4.514 -0.380 1.248; O -1.676 0.127 3.666; H -2.626 0.257 3.809; H -1.587 -0.105 2.684; O 1.275 4.009 1.993; H 1.393 4.805 2.532; H 0.434 3.580 2.307; O -1.095 2.777 2.491; H -1.050 2.368 1.574; H -1.189 2.004 3.080; O -1.076 -2.660 3.852; H -1.378 -1.726 3.887; H -1.366 -2.986 2.976; O 1.006 4.036 -0.810; H 1.456 3.205 -1.059; H 1.136 4.102 0.161"}], "run_times": ["a search by a learned potential (OrbMol-v2, with a cheap continuum), with single points and forces by B3LYP-D4 in C-PCM water in PySCF, 2 runs (9 to 12 atoms): 78 to 159 s each on 8 vCPUs (AMD EPYC).", "relaxation of the likeliest forms by B3LYP-D4 in C-PCM water, in PySCF, 4 runs (9 to 12 atoms): 149 to 635 s each on 8 vCPUs (AMD EPYC, Intel Xeon).", "a search by a learned potential (OrbMol-v2, with a cheap continuum and a closed-shell stand-in for the centre), with single points and forces by B3LYP-D4 in C-PCM water in PySCF, 2 runs (9 to 12 atoms): 70 to 133 s each on 8 vCPUs (AMD EPYC, Intel Xeon).", "a search by a learned potential (OrbMol-v2, with a cheap continuum), with single points by B3LYP-D4 in C-PCM water in PySCF (3 atoms): 18 s on 8 vCPUs (AMD EPYC).", "relaxation of the likeliest forms by B3LYP-D4 in C-PCM water, in PySCF (3 atoms): 17 s on 4 vCPUs (AMD EPYC).", "vibrations by B3LYP-D4 in C-PCM water, in PySCF, 3 runs (2 to 6 atoms): 5 to 125 s each on 4 vCPUs (AMD EPYC).", "def2-TZVPD single points in PySCF, in four functionals in SMD water, and in ωB97M-V also in C-PCM and a vacuum, 8 runs (2 to 12 atoms): 5 to 471 s each on 4 vCPUs (AMD EPYC, Intel Xeon).", "a search of outer waters by a learned potential (OrbMol-v2, with a cheap continuum), 2 runs (42 to 48 atoms): 403 to 807 s each on 32 vCPUs (AMD EPYC, Intel Xeon).", "relaxation with outer waters by B3LYP-D4 in C-PCM water, in PySCF, 4 runs (42 to 48 atoms): 608 to 1,194 s each on 16 vCPUs (AMD EPYC, Intel Xeon).", "a search of outer waters by a learned potential (OrbMol-v2, with a cheap continuum), with a closed-shell stand-in for the centre, 2 runs (42 to 48 atoms): 596 to 1,307 s each on 32 vCPUs (AMD EPYC, Intel Xeon).", "vibrations by B3LYP-D4 in C-PCM water, in PySCF, 2 runs (9 to 12 atoms): 117 to 169 s each on 16 vCPUs (AMD EPYC).", "vibrations with outer waters by B3LYP-D4 in C-PCM water, in PySCF, 3 runs (48 atoms): 1,801 to 1,867 s each on 32 vCPUs (AMD EPYC).", "def2-TZVPD single points in PySCF, in three functionals in SMD water (48 atoms): 1,362 s on 16 vCPUs (AMD EPYC).", "relaxation by B3LYP-D4 in C-PCM water, in PySCF (2 atoms): 17 s on 4 vCPUs (AMD EPYC)."]}